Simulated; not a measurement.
{"formula": "La2Ru5B4", "space_group": "Fmmm", "property": "optical response and colour of a metal", "method": {"name": "r²SCAN", "program": "dft", "known_error": "In our tests on 21 metals, its reflectance near 633 nm missed the measured one by 4 percentage points in the median, but by 19 to 28 in copper, TiN and AuAl₂, and in an earlier test by 38 in VN."}, "notes": ["The spectrum is that of independent particles, without local fields or spin–orbit coupling. The free electrons' damping isn't calculated, but taken as 0.1 eV. The transitions between bands are smeared by 0.1 eV, and their lifetimes, which would smooth peaks and dips, are left out.", "A reflectance is a flat surface's at normal incidence, and the colour is that of its mirror reflection in daylight. They and ε are means over polarisations. The film is free-standing and has that mean ε, and the sunlight is AM1.5G. The sphere is far smaller than the wavelength, and a value for a range is a mean over photon energy. The dip is the lowest clear local minimum from 390 to 750 nm, and its place is only rough.", "r²SCAN misplaces the f levels of La, so the transitions from or to them are unreliable.", "The lowest plasmon is taken as the first energy at which ε₁ rises through zero with an ε₂ under 2, or under 5 if that zero is sharp. The strongest peak of energy loss can lie far higher. Over 8 eV ε₁ often grazes zero, so the plasmon can be many eV wide, and another zero could have counted. Its energy hasn't been tested against measurement."], "values": {"unscreened_plasma_energy_of_free_electrons_eV": 3.01, "least_unscreened_plasma_energy_over_polarisations_eV": 2.67, "polarisation_of_plasmon_and_onset": "along c", "lowest_plasmon_eV": 13.2, "interband_onset_eV": null, "reflectance_percent": {"450 nm": 46, "550 nm": 43, "633 nm": 44, "650 nm": 44}, "permittivity_at_633_nm": {"ε1": 4.1, "ε2": 14}, "dip_in_reflectance": {"wavelength_nm": 550, "reflectance_percent": 43}, "interband_ε2": {"0.5 eV": 79, "0.75 eV": 69, "1 eV": 38, "1.25 eV": 22, "1.5 eV": 16, "2 eV": 14, "3 eV": 14, "5 eV": 9.8}, "colour_CIELAB": {"L*": 72, "a*": 1, "b*": -2, "C*": 2}, "sunlight_absorbed_by_an_opaque_piece_percent": 45, "daylight_through_a_10_nm_film_percent": 30, "width_of_hyperbolic_range_eV": 0.0, "absorption_of_a_small_sphere_in_water_um2_per_um3": {"400 to 700 nm": 14, "700 to 1350 nm": 7.0}, "mean_interband_ε2_from_800_to_2500_nm": 43}, "structure": {"cell": {"a": 5.577, "b": 9.801, "c": 11.568}, "sites": [["La", "8i", 0, 0, 0.3591], ["Ru", "4a", 0, 0, 0], ["Ru", "8e", 0.25, 0.25, 0], ["Ru", "8f", 0.25, 0.25, 0.25], ["B", "16m", 0, 0.1701, 0.1287]], "relaxed_in": "r²SCAN", "starting_structure": "a calculated one from the Alexandria database"}, "ground_state": {"method": "r²SCAN", "program": "dft", "energy_above_hull_meV_per_atom": 44, "magnetic_order": "none"}, "notes_on_the_results": {"notes": ["The free electrons' plasma energy is 3.01 eV (3.1 along a, 2.7 along b and 3.3 along c). The plasmon is given for light polarised along c, where the crystal conducts best. That polarisation's ε₁ first rises through zero at 1.35 eV, but with an ε₂ of 20 that is too damped to count as a plasmon. The lowest zero that is sharp, or has little loss, is the plasmon at 13.20 eV.", "For light polarised along c, the ε₂ of the transitions between bands is already over 1 at 0.3 eV, the lowest energy that is looked at, so no onset is given. A clear window, in which it stays under 1 just above the plasmon, is looked for only where the plasmon lies under 5 eV.", "At 633 nm, depending on the polarisation, it reflects 41% along a, 48% along b and 42% along c, a contrast of 7 points.", "The absorption of a small sphere of it in water has no strong, clear peak between 0.5 and 5 eV, but rises to 47 μm² per μm³ by 5 eV. The sphere's plasmon needs ε₁ near −3.5 and a small ε₂.", "From 4.86 eV to 7.21 eV, ε₁ is negative for one polarisation and positive for another, and that is the widest of several such stretches. But to count as hyperbolic it has to be larger in size than ε₂ in both, and no such range is 0.05 eV wide. Within that stretch it comes nearest at 6.31 eV, where ε is −0.01 + 6.9i along a, 1.7 + 7.0i along b and −2.0 + 8.2i along c."]}, "run_times": {"this_property": ["r²SCAN single point with independent-particle optics (11 atoms, 8×8×8 k-mesh, 156 bands, k·p interpolation between the k-points): 2.9 min on 4 vCPUs (AMD EPYC)."]}}